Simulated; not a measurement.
{"formula": "CdGeBi2", "space_group": "I-42d", "property": "electric field gradients and quadrupole couplings", "method": {"name": "r²SCAN+rVV10", "program": "dft", "known_error": "In our tests on 74 crystals, 83 quadrupole couplings of various elements lay typically 10% from the measured ones, and within 25% four times in five, though small ones can be far off."}, "notes": ["The gradients are for atoms at rest. Vzz is the tensor's principal value of largest size. A coupling is the size of eQVzz/h, for the isotope's tabulated quadrupole moment Q (Stone, IAEA, INDC(NDS)-0833, 2021, and for Bi arXiv:2503.19488). The gradients are calculated with harder PAW data than usual, which can change the gradients at elements other than Bi by about a tenth.", "Spin–orbit coupling is left out, which can move the gradients at and beside Bi. In our tests it moved some heavy elements' by next to nothing, and Bi's in Bi₂Se₃ by over half."], "caution": "Some of these results are doubtful; see the notes after them.", "values": {"sites": {"Cd": {"Vzz_1e21_V_per_m2": 3.13, "asymmetry": 0.0}, "Ge": {"Vzz_1e21_V_per_m2": 0.95, "asymmetry": 0.0, "isotope": "73Ge", "quadrupole_coupling_size_MHz": 4.49, "highest_NQR_line_MHz": 0.748}, "Bi": {"Vzz_1e21_V_per_m2": -54.8, "asymmetry": 0.66, "Vzz_axis": "at 85° to its shortest bond (to Ge)", "isotope": "209Bi", "quadrupole_coupling_size_MHz": 559, "highest_NQR_line_MHz": 89.8}}}, "structure": {"cell": {"a": 6.588, "c": 12.605}, "sites": [["Cd", "4a", 0, 0, 0], ["Ge", "4b", 0, 0, 0.5], ["Bi", "8d", 0.2674, 0.25, 0.125]], "relaxed_in": "r²SCAN+rVV10", "starting_structure": "a calculated one from the Alexandria database"}, "ground_state": {"method": "r²SCAN+rVV10", "program": "dft", "energy_above_hull_meV_per_atom": 167, "magnetic_order": "none"}, "notes_on_the_results": {"notes": ["By Löwdin's projections, Bi's p orbital along the axis of Vzz holds 1.49 electrons, and the two across it 1.06 each on average. These counts move charge from anions to cations, so they compare only between sites with like neighbours, and to about 0.03 electron. In our tests such counts followed large changes of a gradient, but not always those of about 10%.", "At Cd and Ge, a coarser mesh of k-points may change the gradient by up to a quarter, or by 0.04 × 10²¹ V/m² where it is small.", "The remaining notes are on the crystal's structure and ground state.", "Spin–orbit coupling takes the ground state's density of states at the Fermi level from 0.07 to 0.15 per eV per atom."]}, "run_times": {"this_property": ["r²SCAN+rVV10 single point with electric field gradients, 2 runs (8 atoms, 800 eV cutoff): 53 s (800 k-points) and 83 s (1,600 k-points) on 16 vCPUs (AMD EPYC).", "r²SCAN+rVV10 single point (8 atoms, 392 k-points): 49 s on 4 vCPUs (AMD EPYC).", "Together these used 40 vCPU-minutes."]}}